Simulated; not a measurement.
{"formula": "SrBi2Te4", "space_group": "Cmcm", "property": "refractive index and optical absorption", "method": {"name": "r²SCAN+rVV10 by independent particles, moved to HSE06's gap, without excitons, local fields, phonons or spin–orbit coupling", "program": "dft", "known_error": "In our test on PbTe, whose gap spin–orbit coupling nearly closes, this method falsely made it a solar cell of 28% efficiency."}, "notes": ["The onsets share the error of HSE06's gap. In our tests on 56 compounds of Tl, Pb or Bi, HSE06 without spin–orbit coupling missed the measured gap by 0.5 eV on average, and was usually too wide.", "Coordinates of k are in the reciprocal axes of the conventional cell.", "The remaining notes are on the crystal's structure and ground state.", "Without spin–orbit coupling, the gap in r²SCAN+rVV10 of a compound of Pb, Bi or Po can be far wider than the real one, as it is in PbTe and Bi₂Te₃.", "With spin–orbit coupling a gap in r²SCAN+rVV10 is usually too narrow, so it needn't be nearer the real one than the gap without."], "caution": "Some of these results are doubtful; see the notes after them.", "structure": {"cell": {"a": 4.457, "b": 14.616, "c": 15.355}, "sites": [["Sr", "4c", 0, 0.1139, 0.25], ["Bi", "8f", 0, 0.3652, 0.0709], ["Te", "4a", 0, 0, 0], ["Te", "4c", 0, 0.4533, 0.25], ["Te", "8f", 0, 0.2745, 0.6167]], "relaxed_in": "r²SCAN+rVV10", "starting_structure": "a calculated one from the Alexandria database"}, "values": {"refractive_index_at_long_wavelengths": 4.14, "electronic_permittivity": 17.2, "refractive_index_at_589_nm": 5.61, "refractive_index_at_589_nm_by_polarisation": {"along a": 5.7, "along b": 5.69, "along c": 5.59}, "birefringence_at_long_wavelengths": 0.448, "birefringence_at_589_nm": 0.102, "abbe_number": null, "onset_of_direct_absorption_at_1_per_μm_eV": 1.25, "onset_above_band_gap_eV": 0.26, "onset_of_direct_absorption_at_10_per_μm_eV": 1.54, "direct_absorption_at_589_nm_per_μm": 44, "efficiency_of_an_ideal_solar_cell_0.5_μm_thick_by_direct_absorption_percent": 25.4}, "ground_state": {"method": "r²SCAN+rVV10", "program": "dft", "energy_above_hull_meV_per_atom": 74, "magnetic_order": "none"}, "notes_on_the_results": {"notes": ["Spin–orbit coupling takes much of HSE06's gap, so this spectrum, which lacks it, may be far from the real one.", "Every transition is moved up by 0.19 eV, which makes the least direct gap 1.07 eV, as in HSE06. The band gap in HSE06 is 1.00 eV, and without phonons nothing is absorbed between the two.", "The transition across r²SCAN+rVV10's least direct gap, at the zone-boundary point k = (0, 1, 0), is allowed: its Kane energy 2|p|²/m is 1.74 eV, as a mean over polarisations (0.00 along a, 2.4 along b and 2.9 along c). That is summed over the 2 transitions within about 0.03 eV of the lowest.", "The polarisations' onsets lie close together: their spread, from where one reaches 1 per μm to where all do, is 0.03 eV.", "Up to 8 eV, the mean ε₂, smoothed by 0.1 eV, has a peak of 37 at 2.6 eV.", "Light of 589 nm lies above the direct gap, so the index there is the real part of a complex one, which we haven't tested and which can change fast with the wavelength. The mean index doesn't rise from 656 nm to 486, where it is 5.59 and 5.06, so it has no Abbe number.", "Sunlight (AM1.5G) offers 48.3 mA/cm² above the band gap of 1.00 eV, of which a film 500 nm thick on a mirror, with no reflection at its front, absorbs 39.3 by direct transitions. With only the radiative loss of a perfect absorber with that gap, a film's efficiency would be 25.4%.", "Spin–orbit coupling, which is left out, leaves little or no band gap, and may move the onsets too. A solar cell's efficiency could be far from this one.", "The remaining notes are on the crystal's structure and ground state.", "Spin–orbit coupling takes the ground state's density of states at the Fermi level from 0.00 to 0.03 per eV per atom."]}, "run_times": {"this_property": ["HSE06 single point with band energies (14 atoms, 48 k-points, bands at 1 k-point): 24 s on 32 vCPUs (Intel Xeon).", "r²SCAN+rVV10 single point with independent-particle optics (14 atoms, 80 k-points, 40-point k-mesh for the optics, 199 bands, k·p interpolation between the k-points): 4.3 min on 4 vCPUs (Intel Xeon).", "r²SCAN+rVV10 single point with independent-particle optics (14 atoms, 80 k-points, 1 k-point for the optics, 34 empty bands): 1.7 min on 4 vCPUs (Intel Xeon).", "Together these used 37 vCPU-minutes."]}}